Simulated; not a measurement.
{"formula": "YNi3P2", "space_group": "C2/m", "property": "electric field gradients and quadrupole couplings", "method": {"name": "r²SCAN", "program": "our DFT code", "known_error": "In our tests on 74 crystals, 83 quadrupole couplings of various elements lay typically 10% from the measured ones, and within 25% four times in five, though small ones can be far off."}, "notes": ["The gradients are for atoms at rest. Vzz is the tensor's principal value of largest size. A coupling is the size of eQVzz/h, for the isotope's tabulated quadrupole moment Q (Stone, IAEA, INDC(NDS)-0833, 2021). A site's number counts its element's sites in the structure's order."], "caution": "Some of these results are doubtful; see the notes after them.", "structure": {"cell": {"a": 14.915, "b": 3.698, "c": 9.083, "beta": 106.81}, "sites": [["Y", "2a", 0, 0, 0], ["Y", "4i", 0.1537, 0, 0.7005], ["Ni", "2d", 0, 0.5, 0.5], ["Ni", "4i", 0.0473, 0, 0.34], ["Ni", "4i", 0.2193, 0, 0.3932], ["Ni", "4i", 0.3251, 0, 0.032], ["Ni", "4i", 0.3703, 0, 0.7913], ["P", "4i", 0.2008, 0, 0.1309], ["P", "4i", 0.3606, 0, 0.547], ["P", "4i", 0.4687, 0, 0.2201]], "relaxed_in": "r²SCAN", "starting_structure": "a calculated one from the Alexandria database"}, "values": {"sites": {"Y1": {"Vzz_1e21_V_per_m2": 4.26, "asymmetry": 0.81}, "Y2": {"Vzz_1e21_V_per_m2": 2.9, "asymmetry": 0.6}, "Ni1": {"Vzz_1e21_V_per_m2": -5.44, "asymmetry": 0.46, "Vzz_axis": "along b", "isotope": "61Ni", "quadrupole_coupling_size_MHz": 21.3, "highest_NQR_line_MHz": 11.0}, "Ni2": {"Vzz_1e21_V_per_m2": -4.76, "asymmetry": 0.11, "Vzz_axis": "at 89° to its shortest bond (to P)", "isotope": "61Ni", "quadrupole_coupling_size_MHz": 18.6, "highest_NQR_line_MHz": 9.34}, "Ni3": {"Vzz_1e21_V_per_m2": 0.64, "asymmetry": 0.1, "Vzz_axis": "at 22° to its shortest bond (to P)", "isotope": "61Ni", "quadrupole_coupling_size_MHz": 2.52, "highest_NQR_line_MHz": 1.26}, "Ni4": {"Vzz_1e21_V_per_m2": 1.55, "asymmetry": 0.34, "Vzz_axis": "towards a neighbouring P", "isotope": "61Ni", "quadrupole_coupling_size_MHz": 6.05, "highest_NQR_line_MHz": 3.08}, "Ni5": {"Vzz_1e21_V_per_m2": -2.45, "asymmetry": 0.54, "Vzz_axis": "at 73° to its shortest bond (to P)", "isotope": "61Ni", "quadrupole_coupling_size_MHz": 9.59, "highest_NQR_line_MHz": 5.02}, "P1": {"Vzz_1e21_V_per_m2": -1.58, "asymmetry": 0.64}, "P2": {"Vzz_1e21_V_per_m2": -1.7, "asymmetry": 0.54}, "P3": {"Vzz_1e21_V_per_m2": 3.29, "asymmetry": 0.46}}}, "ground_state": {"method": "r²SCAN", "program": "our DFT code", "energy_above_hull_meV_per_atom": 9, "magnetic_order": "none"}, "notes_on_the_results": {"notes": ["By Löwdin's projections, Ni1's d orbitals hold 8.87 electrons, and dxy + dx²−y² − (dxz + dyz)/2 − dz² is −0.23, with z along the axis of Vzz; Ni2's d orbitals hold 8.90 electrons, and dxy + dx²−y² − (dxz + dyz)/2 − dz² is −0.25, with z along the axis of Vzz; Ni5's d orbitals hold 8.91 electrons, and dxy + dx²−y² − (dxz + dyz)/2 − dz² is −0.14, with z along the axis of Vzz. These counts move charge from anions to cations, so they compare only between sites with like neighbours, and to about 0.03 electron. A positive imbalance makes Vzz more positive, but uneven p orbitals, which aren't counted, often outweigh it.", "The gradient at Ni1, Ni2, Ni3, Ni4 and Ni5 is less sure than the known error says. In our repeats of gradients over 0.3 × 10²¹ V/m² that passed our other checks, our DFT code's and VASP's sizes differed by over a quarter at 17 of 48 sites of Ni and 12 of 44 of Ir, against 4% of all others.", "At Y1, Y2, P1, P2 and P3, a coarser mesh of k-points may change the gradient by up to a quarter, or by 0.04 × 10²¹ V/m² where it is small.", "Where the asymmetry is near 1, Vzz's sign and axis say little."]}, "run_times": {"this_property": ["Our DFT code, r²SCAN single point with electric field gradients, 2 runs (18 atoms): 30 s (432 k-points) and 56 s (960 k-points) on 16 vCPUs (AMD EPYC).", "Our DFT code, r²SCAN single point (18 atoms, 432 k-points): 52 s on 16 vCPUs (AMD EPYC).", "Together these used 37 vCPU-minutes."]}}